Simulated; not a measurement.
{"formula": "Sr2Mg4InSn3", "space_group": "P-4m2", "property": "plasma frequency and Fermi velocity", "method": {"name": "r²SCAN", "program": "The DFT code and BoltzTraP2 26.3.1", "known_error": "In our tests on 28 metals, its plasma frequencies missed the measured ones by 13% in the median and were mostly too high, most of all in the magnets Fe and FeSn, at 1.7 and 2.6 times the measured."}, "notes": ["BoltzTraP2 interpolated the bands from 3360 irreducible k-points. The sums over the Fermi surface are at 300 K, without spin–orbit coupling. The plasma frequency is Drude's, unscreened. All electrons are taken to have one mean free path λ, which isn't calculated. Correlations that make electrons heavier are left out."], "structure": {"cell": {"a": 4.742, "c": 12.371}, "sites": [["Sr", "2g", 0, 0.5, 0.2481], ["Mg", "1a", 0, 0, 0], ["Mg", "1b", 0.5, 0.5, 0], ["Mg", "2g", 0, 0.5, 0.6385], ["In", "1c", 0.5, 0.5, 0.5], ["Sn", "1d", 0, 0, 0.5], ["Sn", "2g", 0, 0.5, 0.862]], "relaxed_in": "r²SCAN", "starting_structure": "a calculated one from the Alexandria database"}, "values": {"plasma_frequency_eV": 3.92, "rms_fermi_velocity_1e5_m_per_s": 8.37, "resistivity_times_mean_free_path_1e-16_ohm_m2": 31.1, "lowest_plasma_frequency_eV": 0.74, "highest_plasma_frequency_eV": 4.77, "resistivity_times_mean_free_path_along_best_axis_1e-16_ohm_m2": 21.2, "resistivity_times_mean_free_path_along_worst_axis_1e-16_ohm_m2": 418}, "ground_state": {"method": "r²SCAN", "program": "dft", "energy_above_hull_meV_per_atom": 23, "magnetic_order": "none"}, "notes_on_the_results": {"notes": ["The plasma frequency is 4.77 eV in the ab plane and 0.74 along c, with a root mean square of 3.92. On their own k-mesh, these sums have 0.23 states per eV and atom at the Fermi level.", "The resistivity times λ is 21.2 × 10⁻¹⁶ Ω m² in the ab plane and 418 along c, with a harmonic mean of 31.1."]}, "run_times": {"this_property": ["r²SCAN single point with band energies (10 atoms, 196 k-points, bands at 40 k-points): 26 s on 4 vCPUs (AMD EPYC).", "r²SCAN single point with band energies, 11 runs (10 atoms, 196 k-points): from 12 s (bands at 192 k-points) to 68 s (bands at 1,680 k-points) on 16 vCPUs (AMD EPYC), summing to 5.8 min.", "BoltzTraP2, band interpolation and Boltzmann transport, 5 runs (10 atoms, 3 bands): from 4 s (40 irreducible k-points) to 16 s (1,245 irreducible k-points) on 4 vCPUs (AMD EPYC), summing to 33 s.", "BoltzTraP2, band interpolation and Boltzmann transport (10 atoms, 3 bands, 3,360 irreducible k-points): 60 s on 32 vCPUs (Intel Xeon).", "Together these used 2.1 vCPU-hours."]}}